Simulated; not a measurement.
{"formula": "LaSbS2Br2", "space_group": "P2_1/c", "property": "point defect", "of": {"defect": "interstitial H"}, "method": {"name": "r²SCAN+rVV10 supercell at one k-point, searched from several starting structures in PBEsol, corrected for its size, and set against HSE06's band edges", "program": "VASP 6.6.1, with our DFT code for the band edges and the permittivity, and pydefect 0.10.1 for the correction", "known_error": "Hydrogen's levels were 0.07 eV from measured ones on average in eight semiconductors; formation energies were 0.5 eV off for Schottky and Frenkel pairs, nearly all in halides, and a like calculation of neutral oxygen vacancies was 0.8 eV off."}, "notes": ["Charges from +1 to −1 were calculated, in a supercell of 96 atoms whose images lie 12.7 Å apart. There, at one mean-value k-point, away from Γ, VASP relaxed twelve defect structures with PBEsol, and then, with r²SCAN+rVV10, the best at each charge that the defect held. A relaxation stops, often at its first step in the second functional, once it is predicted to gain under 4 meV more in the first or 8 meV in the second, and that gain is counted. One that runs out of steps may have up to 50 meV left. The size correction (after Kumagai and Oba) uses a static permittivity of 9.7 to 13.4 by axis.", "Only its likeliest places were calculated, so a lower one may have been missed. Only the nearest neighbours are listed, so longer bonds may be left out. HSE06 often makes so wide a gap too narrow, by a few tenths of an eV or, in the widest, by over 2 eV, so levels may lie further from one edge or both than is given, and one just inside the true gap may be missed. The edges' error also passes into the formation energies of charged states, and of those with a shallow or localised carrier.", "The remaining notes are on the crystal's structure and ground state.", "The gap in r²SCAN+rVV10 is typically 20 to 30% too narrow, by our tests."], "structure": {"cell": {"a": 8.796, "b": 9.226, "c": 17.235, "beta": 104.43}, "sites": [["La", "4e", 0.1125, 0.1307, 0.2354], ["La", "4e", 0.3775, 0.6239, 0.256], ["Sb", "4e", 0.2277, 0.6584, 0.9462], ["Sb", "4e", 0.2328, 0.0464, 0.9569], ["S", "4e", 0.0287, 0.6498, 0.4492], ["S", "4e", 0.1613, 0.6699, 0.8017], ["S", "4e", 0.1644, 0.0703, 0.8121], ["S", "4e", 0.4262, 0.6481, 0.4483], ["Br", "4e", 0.0532, 0.617, 0.1261], ["Br", "4e", 0.3375, 0.5668, 0.6573], ["Br", "4e", 0.3419, 0.1801, 0.6647], ["Br", "4e", 0.4223, 0.1208, 0.3685]], "relaxed_in": "r²SCAN+rVV10", "starting_structure": "a measured one from the Crystallography Open Database"}, "values": {"host_band_gap_eV": 2.99, "stable_charges": [1, -1], "transition_levels": [{"charges": "+1/-1", "above_valence_band_eV": 1.74, "below_conduction_band_eV": 1.25}], "formation_energy_with_fermi_level_at_valence_band_top_eV": {"+1": -0.22, "0": 1.84, "-1": 3.25}, "formation_energy_with_fermi_level_in_mid_gap_eV": 1.27, "growth_for_these_energies": {"favours_the_defect": "most", "chemical_potentials_from_elements_at_0_K_eV": {"H": -0.71}, "in_equilibrium_with": ["H₂ gas at 1000 K and 1 bar"]}, "capture_of_a_carrier": {"charge_before": 0, "captures": "electron", "zero_phonon_line_eV": 1.57, "relaxation_energy_eV": 1.43, "mean_phonon_energy_meV": null, "huang_rhys_factor": null, "classical_barrier_to_nonradiative_capture_eV": null, "emission_peak_if_radiative_eV": null, "emission_width_at_300_K_eV": null}}, "ground_state": {"method": "r²SCAN+rVV10", "program": "our DFT code", "energy_above_hull_meV_per_atom": 0, "magnetic_order": "none"}, "notes_on_the_results": {"notes": ["Aligned by the mean electrostatic potential, HSE06's valence-band top lies 0.31 eV below r²SCAN+rVV10's, and its conduction-band bottom 0.23 eV above r²SCAN+rVV10's, whose gap is 2.46 eV with the supercell's settings. These values leave out spin–orbit coupling, which narrows the ground state's gap by 0.07 eV. Unless it is said below, a deep level stays put while those edges move, so its depth changes by that edge's shift.", "The level (+1/−1) takes more than one electron at once (negative U), and there the charge 0 lies 0.32 eV higher.", "At a charge of +1, it has 1 S at 1.35 Å. At a charge of −1, it has 1 Sb at 1.73 Å.", "At a charge of 0 the defect can capture an electron from the conduction-band bottom, which frees 1.57 eV. The atoms then rearrange, by 16.5 amu^½ Å in mass-weighted distance, and give 1.43 eV to phonons, so the emission peaks at 0.14 eV. Of that relaxation, 0.12 eV is the correction for the cell's size, mostly for the ions' polarisation beyond it. The motion and its forces are only those within the cell. An atom moves by 1.5 Å or more, so that distance is too long if a like site lies nearer. By the forces that set off that motion, the phonons' mean energy is 10 meV, and so the Huang–Rhys factor is 149. That makes the band 0.28 eV wide at half its height in the cold, and 0.64 eV at 300 K. The two states' parabolas cross 0.00 eV up, which is the classical barrier to capture without light. Any error in HSE06's gap passes into these energies. This capture is at the level (0/−1), 1.41 eV above the valence-band top and 1.57 eV below the conduction-band bottom. That isn't among the levels above, since the state at a charge of 0 misses being stable by 0.32 eV where it comes nearest. In that state, with one unpaired electron and 59% of the atoms' spin on one Sb, it has 1 S at 1.35 Å. One pair of parabolas doesn't describe so long a move, so the phonons' energy, the Huang–Rhys factor and the barrier can't be trusted. By these energies so much of what the capture frees goes to phonons that it would hardly give light, so its peak and width are only for information. The electron is taken from its band's edge, though by this method it first traps itself in this crystal, by 0.49 eV, which would lower the zero-phonon line by as much. In our tests in GaN, this method's emission peaks were 0.15 to 0.9 eV too low.", "H₂ is taken as no richer than at 1000 K and 1 bar, and all else is at 0 K. Steam and hydrogen's other gaseous compounds are counted only as solids at 0 K, so in a crystal that hydrogen reduces easily the true formation energy is higher. With the Fermi level less than 0.22 eV above the valence-band top its energy is below zero, so it would form until it had pushed the Fermi level back."]}, "run_times": {"this_property": ["Our DFT code, r²SCAN single point, 2 runs (48 atoms): 24 s (36 k-points) and 37 s (12 k-points) on 16 vCPUs.", "Our DFT code, r²SCAN single point with band energies, 2 runs (48 atoms, 12 k-points): 36 s (bands at 38 k-points) and 37 s (bands at 37 k-points) on 16 vCPUs (AMD EPYC).", "Our DFT code, HSE06 single point with band energies (48 atoms, 4 k-points, bands at 3 k-points): 15 min on 32 vCPUs (Intel Xeon).", "Our DFT code, r²SCAN single point with band energies (48 atoms, 16 k-points, bands at 4 k-points): 39 s on 16 vCPUs (Intel Xeon).", "Our DFT code, r²SCAN DFPT Γ-point phonons, permittivity and Born charges with their ground state (48 atoms, 12 k-points, further k-points of its own for the field's response): 15 min on 16 vCPUs (Intel Xeon).", "pydefect, finite-size charge corrections, 14 runs: 2 to 3 s each on 4 vCPUs (AMD EPYC), summing to 35 s.", "Its runs, timed or not, include those on the perfect crystal, and any on an element, but not those behind its hull of competing phases."]}}